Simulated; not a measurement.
{"material": "amorphous SiO₂/largely crystalline HfO₂ with an oxide layer of 75% Sr and 25% In", "family": "dipole layers between amorphous silica and largely crystalline hafnia", "design": {"dopant": "Sr", "codopant": "In", "share": 25}, "added_cations_1e14_per_cm2": {"In": 1.81, "Sr": 5.44}, "method": "Learned potentials made this structure. NEP89 quenched the two films, and PET-MAD relaxed them, and then, with every mass set to 25 u, melted the middle of the stack at 5000 K, held it at 3200 K for 4.5 ps, cooled it to 1400 K in 9 ps and then to 100 K, and relaxed it. r²SCAN at 500 eV (PAW, Γ point, dipole correction) then relaxed it for up to 12 steps, towards 0.12 eV/Å. Atoms tagged 0 stayed where the potentials put them, and those tagged 2 moved as one body. The undoped stacks' and crystalline oxides' values were calculated beforehand in the DFT code, with the same PAW files. A threshold shift is the vacuum step of a blank, which is the same stack with a layer of HfO₂, less this stack's.", "check_against_measurements": "This method missed its check: for six elements, differences between mean shifts were 0.32 V off, where 0.25 was allowed and predicting no change gives 0.44. That supports a large change's direction, and not its size. The other quantities are unchecked. No measured shift was compared for In. Measured with Sr alone, in other stacks: the most negative of five caps of unknown dose (Kirsch et al., Applied Physics Letters, 2008), whose shifts were 0.25 to 0.6 V in size (Sivasubramani et al., VLSI Symposium 2007).", "limits": "There is no silicon channel, gate metal or fixed charge, and the layer was put at the interface by hand. The potentials have no explicit long-range electrostatics. PET-MAD's energies favour large dipoles more than r²SCAN's do, so it probably exaggerates differences between layers. The slab's free faces can set its gap. The melt's height is fixed by an assumed volume for each oxide, which the added thickness mostly repeats.", "note": "This is one small glass. Its step scatters from glass to glass by 0.6 to 1.2 V, depending on the layer, so only the mean of many is a prediction. A state's shares are as the DFT code divides it among the atoms, and another division would give other shares.", "zero_of_the_shifts": "The blank only adds HfO₂ to HfO₂, which should shift nothing, yet its vacuum step lies 0.26 ± 0.05 V from that of the stack with no layer, for an unknown cause. So the zero of these shifts is unsure by about that much, and those from the blank were mostly more negative than the measured ones.", "threshold_shift_of_all_cells_V": {"mean": -1.067, "standard_error": 0.08, "cells": 127, "mean_from_the_stack_with_no_layer": -0.805}, "r2SCAN": {"vacuum_step_hafnia_less_silica_eV": -0.565, "slab_gap_eV": 3.678, "highest_filled_state_shares": {"Si": 0.01, "O": 0.95, "Hf": 0.02, "Sr": 0.01, "In": 0.0}, "lowest_empty_state_shares": {"Si": 0.05, "O": 0.58, "Hf": 0.04, "Sr": 0.05, "In": 0.28}, "threshold_shift_V": -0.961, "largest_force_left_eV_per_angstrom": 0.671, "dopants": {"In": {"effective_coordination_number": 4.84, "oxygen_bond_angstrom": 2.129, "share_of_its_oxygens_on_Si": 0.44, "share_of_its_oxygens_on_Hf": 0.56}, "Sr": {"effective_coordination_number": 5.72, "oxygen_bond_angstrom": 2.507, "share_of_its_oxygens_on_Si": 0.48, "share_of_its_oxygens_on_Hf": 0.61}}, "Si_O_Si_bridges": 44, "oxygens_on_one_Si": 9, "O_O_bonds": 0}, "structure_from_the_learned_potentials": {"cell_angstrom": [10.5, 10.5, 29.0], "elements": "Si Si O O Si O Si O Si Si O O O O O O Si O O Si O O Si O O O O O Si O O O O Si O O Si Si O O Si O Si Si O O Si Si O O O O O O Si O O O O O O O Si O O Si O Si Si O O Si O O O Hf Hf O Hf Hf O Hf Hf O O O O O O Hf O O O O O O O O O Hf Hf O O O Hf Hf O O O Hf O O O O Hf O Hf O O Hf Hf O Hf Hf Hf Hf O O O O O Hf O Hf O O O O O Hf O O O Hf Sr In Sr O O O In Sr O O O O O Sr Sr O Sr", "tags": "10101111000111100010000110110000000110011110001110101001110001100001000111221222111212212211122122212112111212222121112212112121112222112121112211111111111111111", "positions_angstrom": [[10.401, 3.025, 12.479], [3.743, 7.962, 6.281], [0.018, 6.75, 13.089], [6.683, 7.696, 8.176], [9.398, 6.109, 12.139], [1.258, 7.897, 9.594], [6.934, 9.854, 12.562], [2.731, 5.664, 9.392], [7.82, 4.75, 7.334], [2.595, 2.684, 7.61], [5.491, 1.182, 6.447], [3.242, 0.588, 13.512], [6.197, 4.876, 12.342], [5.842, 0.409, 13.336], [7.1, 0.022, 11.054], [7.615, 5.301, 8.852], [2.109, 6.927, 8.59], [10.08, 1.79, 8.447], [6.094, 6.721, 10.597], [6.416, 6.373, 9.06], [4.412, 10.348, 8.409], [3.906, 3.559, 7.929], [4.159, 0.345, 6.873], [6.272, 8.422, 12.418], [4.926, 6.648, 13.288], [9.396, 4.462, 7.17], [6.554, 2.59, 11.239], [4.629, 0.861, 11.099], [6.806, 7.455, 6.564], [1.114, 6.364, 7.458], [6.284, 1.548, 8.944], [2.072, 2.208, 9.046], [2.573, 7.153, 5.429], [4.028, 4.717, 9.05], [5.128, 5.672, 8.397], [0.193, 2.985, 10.797], [10.07, 8.015, 9.764], [6.64, 1.864, 7.378], [7.368, 5.939, 6.308], [4.584, 2.795, 12.863], [2.202, 9.764, 13.856], [10.113, 1.185, 12.408], [0.184, 10.376, 11.617], [9.496, 8.738, 6.636], [3.752, 9.564, 5.981], [1.523, 3.654, 6.937], [4.529, 1.164, 12.725], [0.624, 1.948, 9.67], [4.435, 4.079, 10.49], [0.493, 5.216, 5.241], [7.904, 6.537, 12.705], [6.892, 3.44, 7.101], [9.407, 4.439, 12.331], [9.544, 8.254, 8.197], [1.056, 6.641, 5.866], [9.565, 6.677, 10.553], [9.791, 9.24, 10.82], [0.976, 0.488, 10.318], [3.296, 7.754, 7.845], [2.926, 1.389, 6.72], [8.011, 1.134, 6.981], [1.406, 9.59, 12.386], [5.423, 3.663, 11.704], [10.473, 7.84, 5.684], [5.292, 7.533, 5.948], [9.605, 1.288, 6.953], [10.063, 10.273, 6.571], [6.182, 1.205, 10.474], [0.107, 3.94, 6.233], [7.954, 8.522, 6.094], [10.096, 2.412, 5.844], [6.262, 6.694, 12.261], [5.497, 5.772, 20.106], [6.206, 0.737, 17.9], [1.916, 4.062, 21.942], [8.636, 0.561, 23.324], [7.313, 2.625, 17.501], [4.634, 7.567, 21.749], [3.389, 0.563, 23.334], [6.05, 2.313, 22.223], [1.318, 5.345, 15.638], [4.948, 0.64, 19.52], [7.234, 5.86, 17.458], [9.886, 4.065, 21.738], [8.392, 5.393, 19.135], [9.885, 0.564, 21.742], [4.685, 2.316, 23.7], [7.068, 2.049, 15.584], [4.635, 0.567, 21.746], [0.802, 5.813, 22.224], [3.539, 2.156, 19.381], [8.208, 4.247, 16.68], [6.374, 6.123, 15.622], [9.884, 7.564, 21.739], [1.915, 7.565, 21.944], [3.16, 8.504, 14.155], [9.933, 2.316, 23.698], [7.493, 9.314, 23.748], [7.492, 5.809, 23.753], [9.91, 4.196, 19.567], [6.05, 9.313, 22.226], [1.12, 10.055, 14.971], [8.668, 10.118, 16.213], [2.242, 2.314, 23.759], [4.797, 7.578, 19.604], [7.321, 9.265, 17.358], [2.399, 2.332, 16.374], [2.243, 9.314, 23.758], [5.676, 9.333, 20.126], [3.387, 7.563, 23.336], [7.164, 0.563, 21.932], [4.635, 4.071, 21.748], [1.915, 0.563, 21.945], [0.719, 9.395, 20.039], [0.802, 2.313, 22.227], [0.612, 2.39, 20.087], [1.883, 2.533, 18.293], [3.084, 4.529, 18.501], [9.934, 9.31, 23.698], [8.639, 7.56, 23.325], [9.873, 0.632, 19.543], [7.492, 2.311, 23.747], [1.846, 9.246, 18.396], [2.059, 5.982, 17.424], [0.801, 9.312, 22.227], [4.937, 7.45, 15.17], [7.165, 4.063, 21.933], [8.402, 7.511, 17.09], [0.898, 7.76, 17.416], [8.805, 2.261, 18.83], [7.162, 7.561, 21.94], [3.387, 4.063, 23.335], [9.934, 5.811, 23.695], [8.638, 4.061, 23.323], [6.084, 7.545, 18.118], [3.624, 10.174, 18.263], [4.684, 5.814, 23.71], [2.96, 7.533, 18.925], [2.242, 5.814, 23.755], [4.702, 3.947, 19.567], [8.519, 9.79, 19.003], [0.572, 5.706, 20.085], [4.686, 9.316, 23.704], [6.048, 5.811, 22.231], [7.612, 4.324, 14.337], [8.683, 0.959, 14.676], [9.55, 7.538, 19.378], [8.291, 9.88, 13.408], [9.692, 2.753, 14.223], [0.875, 0.639, 18.141], [1.021, 3.343, 15.233], [2.291, 6.013, 13.489], [5.942, 4.033, 17.965], [1.332, 3.514, 13.135], [5.806, 9.112, 15.889], [5.958, 2.348, 20.11], [0.591, 4.053, 17.899], [4.578, 0.708, 15.984], [9.99, 8.179, 15.258], [3.551, 6.619, 16.284], [3.138, 9.686, 10.071]]}, "structure_after_r2SCAN": {"cell_angstrom": [10.5, 10.5, 29.0], "elements": "Si Si O O Si O Si O Si Si O O O O O O Si O O Si O O Si O O O O O Si O O O O Si O O Si Si O O Si O Si Si O O Si Si O O O O O O Si O O O O O O O Si O O Si O Si Si O O Si O O O Hf Hf O Hf Hf O Hf Hf O O O O O O Hf O O O O O O O O O Hf Hf O O O Hf Hf O O O Hf O O O O Hf O Hf O O Hf Hf O Hf Hf Hf Hf O O O O O Hf O Hf O O O O O Hf O O O Hf Sr In Sr O O O In Sr O O O O O Sr Sr O Sr", "tags": "10101111000111100010000110110000000110011110001110101001110001100001000111221222111212212211122122212112111212222121112212112121112222112121112211111111111111111", "positions_angstrom": [[10.517, 3.484, 12.357], [3.743, 7.962, 6.281], [0.02, 6.955, 12.808], [6.683, 7.696, 8.176], [9.369, 6.31, 11.938], [1.286, 7.91, 9.59], [6.653, 9.794, 12.529], [2.731, 5.666, 9.396], [7.82, 4.75, 7.334], [2.595, 2.684, 7.61], [5.491, 1.182, 6.447], [3.043, 0.769, 13.307], [6.417, 4.843, 12.075], [5.588, 0.451, 13.142], [6.681, -0.249, 10.925], [7.615, 5.301, 8.852], [2.109, 6.927, 8.59], [10.08, 1.79, 8.447], [6.034, 6.842, 10.544], [6.416, 6.373, 9.06], [4.412, 10.348, 8.409], [3.906, 3.559, 7.929], [4.159, 0.345, 6.873], [6.038, 8.323, 12.638], [4.873, 6.36, 13.104], [9.396, 4.462, 7.17], [6.532, 2.434, 11.265], [4.412, 1.039, 10.924], [6.806, 7.455, 6.564], [1.114, 6.364, 7.458], [6.284, 1.548, 8.944], [2.072, 2.208, 9.046], [2.573, 7.153, 5.429], [4.028, 4.717, 9.05], [5.128, 5.672, 8.397], [0.159, 2.859, 10.841], [10.095, 8.034, 9.706], [6.64, 1.864, 7.378], [7.368, 5.939, 6.308], [4.558, 2.902, 12.802], [2.416, 9.777, 13.774], [10.058, 0.891, 12.504], [0.207, 10.243, 11.654], [9.496, 8.738, 6.636], [3.752, 9.564, 5.981], [1.523, 3.654, 6.937], [4.345, 1.312, 12.54], [0.645, 1.857, 9.692], [4.481, 4.061, 10.448], [0.493, 5.216, 5.241], [7.89, 6.696, 12.518], [6.892, 3.44, 7.101], [9.422, 4.674, 12.051], [9.544, 8.254, 8.197], [1.056, 6.641, 5.866], [9.515, 6.679, 10.333], [9.8, 9.201, 10.781], [1.047, 0.422, 10.384], [3.296, 7.754, 7.845], [2.926, 1.389, 6.72], [8.011, 1.134, 6.981], [1.349, 9.447, 12.533], [5.495, 3.644, 11.64], [10.473, 7.84, 5.684], [5.292, 7.533, 5.948], [9.605, 1.288, 6.953], [10.063, 10.273, 6.571], [6.029, 1.128, 10.423], [0.107, 3.94, 6.233], [7.954, 8.522, 6.094], [10.096, 2.412, 5.844], [6.221, 6.629, 12.18], [5.692, 6.078, 19.356], [6.358, 0.958, 17.359], [2.135, 4.351, 21.268], [8.854, 0.85, 22.65], [7.403, 2.848, 17.136], [4.853, 7.856, 21.074], [3.608, 0.852, 22.659], [6.269, 2.602, 21.549], [1.223, 5.806, 15.288], [5.056, 0.914, 18.924], [7.252, 6.096, 17.152], [10.105, 4.354, 21.063], [8.498, 5.721, 18.772], [10.104, 0.853, 21.067], [4.904, 2.606, 23.026], [7.267, 2.282, 15.174], [4.854, 0.856, 21.071], [1.021, 6.102, 21.549], [3.687, 2.455, 18.919], [8.375, 4.489, 16.442], [6.613, 6.324, 15.214], [10.103, 7.853, 21.064], [2.134, 7.854, 21.269], [3.514, 8.641, 13.637], [10.152, 2.605, 23.023], [7.712, 9.603, 23.073], [7.711, 6.098, 23.078], [10.016, 4.444, 18.895], [6.269, 9.602, 21.551], [1.775, 9.888, 15.235], [8.892, 10.309, 15.77], [2.461, 2.602, 23.085], [4.842, 7.885, 18.948], [7.427, 9.536, 16.843], [2.634, 2.658, 15.834], [2.462, 9.603, 23.084], [5.81, 9.59, 19.444], [3.606, 7.852, 22.661], [7.383, 0.852, 21.258], [4.854, 4.36, 21.074], [2.134, 0.852, 21.271], [0.901, 9.753, 19.301], [1.021, 2.602, 21.553], [0.798, 2.672, 19.466], [2.076, 2.734, 17.75], [3.151, 4.781, 17.987], [10.153, 9.598, 23.024], [8.858, 7.849, 22.65], [10.029, 0.876, 18.944], [7.71, 2.6, 23.072], [1.904, 9.643, 17.446], [2.084, 6.317, 17.058], [1.02, 9.602, 21.552], [5.129, 7.626, 14.825], [7.384, 4.352, 21.259], [8.436, 7.742, 16.725], [0.886, 8.012, 16.924], [8.92, 2.558, 18.416], [7.38, 7.85, 21.266], [3.606, 4.352, 22.66], [10.152, 6.1, 23.02], [8.857, 4.35, 22.648], [5.999, 7.815, 17.384], [3.694, 10.607, 17.628], [4.903, 6.103, 23.035], [3.029, 7.949, 18.253], [2.46, 6.103, 23.08], [4.799, 4.235, 18.952], [8.615, 10.083, 18.503], [0.815, 5.945, 19.251], [4.905, 9.605, 23.03], [6.266, 6.1, 21.557], [7.762, 4.49, 14.125], [8.744, 1.104, 14.187], [9.729, 7.855, 18.793], [8.051, 9.896, 13.224], [9.865, 2.986, 13.848], [0.915, 1.005, 17.441], [1.065, 3.766, 15.031], [2.415, 6.29, 13.252], [5.963, 4.26, 17.319], [1.457, 3.983, 12.889], [5.957, 9.412, 15.389], [6.159, 2.639, 19.4], [0.676, 4.135, 17.219], [4.749, 1.067, 15.513], [10.013, 8.198, 14.901], [3.607, 6.857, 15.822], [3.277, 9.534, 10.125]]}, "run_times": ["melt and quench of 2 cells with the learned potential PET-MAD, 64 runs (161 atoms): 3,834 to 8,552 s each on 4 vCPUs (AMD EPYC).", "r²SCAN relaxation, 128 runs (161 atoms): 103 to 1,333 s each on 16 vCPUs (AMD EPYC, Intel Xeon).", "HSE06 single point, 4 runs (161 atoms): 414 to 574 s each on 16 vCPUs (AMD EPYC)."]}